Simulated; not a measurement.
{"formula": "Fe4Ni5Rh2", "space_group": "P-1", "property": "orbital make-up of the electronic states", "method": {"name": "r²SCAN, with Löwdin's projections of the states", "program": "our DFT code", "known_error": "In our tests on 61 crystals, our DFT code and VASP agreed within 0.05 eV on a centre and 1 point on a share nine times in ten, but another choice of orbitals often changes a share by 10 to 60% of itself, and typically moves a centre by 0.1 eV, or by 0.3 for an early metal's d and 0.7 for a metal's p."}, "notes": ["Our DFT code projects the states on free atoms' orbitals, made orthogonal by Löwdin's method, and our own script averages over energy, so counts and shares are approximate.", "A shell's centre is the mean energy of the middle 80% of its filled states, over all its element's atoms, and its marks are the means around their 10% and 90% points. Its count includes its share of the bonds, so a formally empty shell has one too.", "Energies are from the Fermi level, and states are counted down to −12 eV. A shell may have gaps between its marks, so its centre is a mean and needn't be a level. Weight in a distant band can pull a mark far out, and the centre too.", "Densities of states are of both spins, and are converged to about 5%, except beside narrow peaks and in dips. Those at the Fermi level are averaged over about 0.1 eV, so beside a steep edge they take in its tail.", "The rest of the states lies in shells that aren't named, such as most elements' outer s, or in no orbital, as between the atoms. Most metals' empty p shells aren't projected on, so their neighbours' counts and shares take in part of that weight.", "The remaining notes are on the crystal's structure and ground state.", "r²SCAN puts the magnetic metals Cr, Fe and Co too low in energy beside many of their compounds, so one that has been made can seem unstable, most of all where that element is among its competing phases.", "r²SCAN can give a metal moments that are too large, or that the real one lacks, and can choose the wrong order."], "caution": "The crystal's structure or ground state is in some doubt; see the notes after the results.", "values": {"filled_shells": {"Fe 3d": {"electrons_per_atom": 6.6, "centre_eV": -3.22, "lower_mark_eV": -5.2, "upper_mark_eV": -1.0}, "Ni 3d": {"electrons_per_atom": 8.8, "centre_eV": -2.24, "lower_mark_eV": -4.2, "upper_mark_eV": -0.8}, "Rh 4d": {"electrons_per_atom": 8.4, "centre_eV": -3.02, "lower_mark_eV": -5.3, "upper_mark_eV": -0.8}}, "states_at_the_fermi_level_per_eV_per_atom": 0.71, "mean_states_per_eV_per_atom_in_ranges_from_the_fermi_level": {"−1.5 to 0 eV": 1.43, "−0.3 to 0 eV": 0.69, "0 to 0.3 eV": 0.73, "0 to 1.5 eV": 0.76}, "shares_at_the_fermi_level_percent": {"Ni 3d": 41, "Fe 3d": 28, "Rh 4d": 16, "the rest": 14}, "states_at_the_fermi_level_per_eV_per_atom_of_its_element": {"Fe 3d": 0.56, "Ni 3d": 0.65, "Rh 4d": 0.63}}, "structure": {"cell": {"a": 4.397, "b": 4.434, "c": 6.781, "alpha": 84.44, "beta": 89.84, "gamma": 80.76}, "sites": [["Fe", "2i", 0.1871, 0.9079, 0.3726], ["Fe", "2i", 0.4475, 0.271, 0.9031], ["Ni", "1a", 0, 0, 0], ["Ni", "2i", 0.28, 0.3605, 0.5465], ["Ni", "2i", 0.3608, 0.8256, 0.7267], ["Rh", "2i", 0.0973, 0.4507, 0.187]], "relaxed_in": "r²SCAN", "starting_structure": "a calculated one from the Alexandria database"}, "ground_state": {"method": "r²SCAN", "program": "our DFT code", "energy_above_hull_meV_per_atom": 94, "magnetic_order": "ferromagnetic"}, "notes_on_the_results": {"notes": ["Within 1.5 eV of the Fermi level the density of states, per eV and atom and averaged over about 0.1 eV, is highest (2.15) at −1.40 eV. Within 1.5 eV of the Fermi level it is lowest (0.67) at −0.10 eV.", "The remaining notes are on the crystal's structure and ground state.", "The ground state leaves out spin–orbit coupling, which is strong on Rh, and can change or remove the moments, and with them the order and any gap."]}, "run_times": {"this_property": ["Our DFT code, r²SCAN single point with density of states (11 atoms, 384 k-points, 2,250-point k-mesh for the density of states, spin-polarised): 5.7 min on 16 vCPUs (Intel Xeon)."]}}